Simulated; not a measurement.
{"formula": "C7H7NO4S", "space_group": "P2_1/c", "property": "electric field gradients and quadrupole couplings", "method": {"name": "r²SCAN+rVV10", "program": "dft", "known_error": "In our tests on 74 crystals, 83 quadrupole couplings of various elements lay typically 10% from the measured ones, and within 25% four times in five, though small ones can be far off."}, "notes": ["The gradients are for atoms at rest. Vzz is the tensor's principal value of largest size. A coupling is the size of eQVzz/h, for the isotope's tabulated quadrupole moment Q (Stone, IAEA, INDC(NDS)-0833, 2021). A site's number counts its element's sites in the structure's order.", "Our tests had no ²H, and no ¹⁴N in a molecule. Where water or a CH₃, NH₃ or NH₄ group turns, a measured coupling is an average, and can be far smaller.", "The remaining notes are on the crystal's structure and ground state.", "In a crystal of molecules, the gap in r²SCAN+rVV10 was typically 35 to 45% narrower than by G₀W₀ in our tests."], "values": {"sites": {"C1": {"Vzz_1e21_V_per_m2": 3.27, "asymmetry": 0.23}, "C2": {"Vzz_1e21_V_per_m2": 3.38, "asymmetry": 0.25}, "C3": {"Vzz_1e21_V_per_m2": -3.2, "asymmetry": 0.52}, "C4": {"Vzz_1e21_V_per_m2": -2.28, "asymmetry": 0.62}, "C5": {"Vzz_1e21_V_per_m2": 3.24, "asymmetry": 0.28}, "C6": {"Vzz_1e21_V_per_m2": 3.36, "asymmetry": 0.25}, "C7": {"Vzz_1e21_V_per_m2": 2.16, "asymmetry": 0.12}, "H1": {"Vzz_1e21_V_per_m2": 2.8, "asymmetry": 0.08, "isotope": "2H", "quadrupole_coupling_size_MHz": 0.194, "highest_NQR_line_MHz": 0.149}, "H2": {"Vzz_1e21_V_per_m2": 2.91, "asymmetry": 0.04, "isotope": "2H", "quadrupole_coupling_size_MHz": 0.201, "highest_NQR_line_MHz": 0.153}, "H3": {"Vzz_1e21_V_per_m2": 2.69, "asymmetry": 0.04, "isotope": "2H", "quadrupole_coupling_size_MHz": 0.186, "highest_NQR_line_MHz": 0.141}, "H4": {"Vzz_1e21_V_per_m2": 2.84, "asymmetry": 0.05, "isotope": "2H", "quadrupole_coupling_size_MHz": 0.196, "highest_NQR_line_MHz": 0.15}, "H5": {"Vzz_1e21_V_per_m2": 2.83, "asymmetry": 0.04, "isotope": "2H", "quadrupole_coupling_size_MHz": 0.196, "highest_NQR_line_MHz": 0.149}, "H6": {"Vzz_1e21_V_per_m2": 2.8, "asymmetry": 0.05, "isotope": "2H", "quadrupole_coupling_size_MHz": 0.194, "highest_NQR_line_MHz": 0.147}, "H7": {"Vzz_1e21_V_per_m2": 2.7, "asymmetry": 0.03, "isotope": "2H", "quadrupole_coupling_size_MHz": 0.186, "highest_NQR_line_MHz": 0.141}, "O1": {"Vzz_1e21_V_per_m2": 12.1, "asymmetry": 0.15, "isotope": "17O", "quadrupole_coupling_size_MHz": 7.49, "highest_NQR_line_MHz": 2.24}, "O2": {"Vzz_1e21_V_per_m2": -22.5, "asymmetry": 0.59, "isotope": "17O", "quadrupole_coupling_size_MHz": 14.0, "highest_NQR_line_MHz": 3.95}, "O3": {"Vzz_1e21_V_per_m2": -21.9, "asymmetry": 0.7, "isotope": "17O", "quadrupole_coupling_size_MHz": 13.5, "highest_NQR_line_MHz": 3.76}, "O4": {"Vzz_1e21_V_per_m2": 12.1, "asymmetry": 0.1, "isotope": "17O", "quadrupole_coupling_size_MHz": 7.48, "highest_NQR_line_MHz": 2.24}, "N": {"Vzz_1e21_V_per_m2": -2.37, "asymmetry": 0.07, "Vzz_axis": "at 60° to its shortest bond (to O)", "isotope": "14N", "quadrupole_coupling_size_MHz": 1.17, "highest_NQR_line_MHz": 0.9}, "S": {"Vzz_1e21_V_per_m2": -1.73, "asymmetry": 0.43, "isotope": "33S", "quadrupole_coupling_size_MHz": 2.9, "highest_NQR_line_MHz": 1.49}}}, "structure": {"cell": {"a": 6.177, "b": 7.755, "c": 16.218, "beta": 90.74}, "sites": [["C", "4e", 0.0855, 0.1993, 0.3914], ["C", "4e", 0.0944, 0.7456, 0.4527], ["C", "4e", 0.1134, 0.1919, 0.0286], ["C", "4e", 0.1234, 0.6449, 0.0904], ["C", "4e", 0.2065, 0.2179, 0.952], ["C", "4e", 0.2145, 0.6708, 0.0134], ["C", "4e", 0.3535, 0.7106, 0.2352], ["H", "4e", 0.1518, 0.1773, 0.3307], ["H", "4e", 0.1597, 0.7233, 0.3923], ["H", "4e", 0.2069, 0.7257, 0.7563], ["H", "4e", 0.3679, 0.1706, 0.9406], ["H", "4e", 0.3758, 0.6251, 0.0002], ["H", "4e", 0.4544, 0.6984, 0.7019], ["H", "4e", 0.4436, 0.6525, 0.2865], ["O", "4e", 0.1417, 0.0779, 0.7118], ["O", "4e", 0.1448, 0.0557, 0.1547], ["O", "4e", 0.4327, 0.078, 0.0807], ["O", "4e", 0.4732, 0.0266, 0.6301], ["N", "4e", 0.2388, 0.1022, 0.0927], ["S", "4e", 0.2802, 0.5407, 0.1684]], "relaxed_in": "r²SCAN+rVV10", "starting_structure": "a measured one from the Crystallography Open Database"}, "ground_state": {"method": "r²SCAN+rVV10", "program": "dft", "energy_above_hull_meV_per_atom": 403, "magnetic_order": "none"}, "notes_on_the_results": {"notes": ["Among the atoms of N, Vzz lies along 2 different directions.", "By Löwdin's projections, N's p orbital along the axis of Vzz holds 1.13 electrons, and the two across it 1.06 each on average. These counts move charge from anions to cations, so they compare only between sites with like neighbours, and to about 0.03 electron. In our tests an imbalance of under 0.2 electron followed the gradient poorly.", "The remaining notes are on the crystal's structure and ground state.", "Its volume ends 8% smaller than in the measured structure from which it began. The calculation leaves out thermal and zero-point expansion."]}, "run_times": {"this_property": ["r²SCAN+rVV10 single point with electric field gradients (80 atoms, 48 k-points): 34 s on 16 vCPUs (Intel Xeon).", "r²SCAN+rVV10 single point (80 atoms, 48 k-points): 42 s on 16 vCPUs (AMD EPYC).", "Together these used 20 vCPU-minutes."]}}